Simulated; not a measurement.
{"formula": "Ag4FeF8", "space_group": "C2/m", "property": "relaxed structure and formation energy", "method": {"name": "r²SCAN+U (U = 2.5 eV on Fe)", "program": "dft", "known_error": "On oxides and halides with a U in our tests, it missed measured formation enthalpies by 0.03 eV per atom and volumes by 1% on average. Its competing phases and elements may have used any of our builds. Put on one zero, their energies agreed within 0.13 meV per atom in nine of ten, but about one magnetic run in fifty ended in another state."}, "notes": ["A learned potential took the relaxation's first steps, and DFT finished it. No distortion of lower symmetry was looked for, except any that an order of spins or orbitals brings, so the crystal may be unstable against one.", "The hull is built from a list of measured and predicted phases of these elements, in the same method. Most of those were relaxed by a learned potential and then loosely by DFT, which in a few left the potential's cell as it was.", "The energies of the metals with a U, and of O₂, F₂ and Cl₂, each have a shift that is fitted to measured formation enthalpies.", "In our tests on fluorides of Cr and Co, the method favoured the metal's higher valence by about 0.2 eV per metal atom, which bears on the energy above the hull.", "The states at the Fermi level are averaged over about 0.1 eV.", "A label such as Ag1 counts that element's sites, in the structure's order.", "The formation energy is relative to fcc Ag, Fe's fitted energy and F₂'s fitted energy.", "Our list of phases has no other structure of this formula, so none was compared.", "r²SCAN+U can choose the wrong magnetic order, or give one to a crystal that really has none."], "caution": "Some of these results are doubtful; see the notes after them.", "structure": {"cell": {"a": 11.165, "b": 7.094, "c": 6.591, "beta": 124.68}, "sites": [["Ag", "4e", 0.25, 0.25, 0], ["Ag", "4f", 0.25, 0.25, 0.5], ["Fe", "2a", 0, 0, 0], ["F", "4i", 0.2145, 0, 0.2093], ["F", "4i", 0.2551, 0, 0.709], ["F", "8j", 0.0032, 0.1937, 0.7973]], "relaxed_in": "r²SCAN+U (U = 2.5 eV on Fe)", "before_relaxation": {"source": "a calculated one from the Alexandria database", "space_group": "C2/m", "cell": {"a": 11.339, "b": 7.169, "c": 7.006, "beta": 125.42}, "sites": [["Ag", "4e", 0.25, 0.25, 0], ["Ag", "4f", 0.25, 0.25, 0.5], ["Fe", "2a", 0, 0, 0], ["F", "4i", 0.2148, 0, 0.21], ["F", "4i", 0.2528, 0, 0.6883], ["F", "8j", 0.0076, 0.1932, 0.8102]]}}, "values": {"formation_energy_eV_per_atom": -1.599, "energy_above_hull_meV_per_atom": 81, "band_gap_eV": 0.0, "states_at_fermi_level_per_eV_per_atom": 0.2, "unenhanced_sommerfeld_coefficient_mJ_per_K2_per_mol_of_atoms": 0.48, "density_g_per_cm3": 4.95, "volume_Å3_per_atom": 16.51, "magnetic_order": "ferromagnetic", "kind_of_order_is_decided_in_this_method": false, "net_moment_μB_per_formula_unit": 4.0, "dimensions_of_bonding": 3, "is_polar": false, "nearest_neighbours_Å": {"Fe–F": 1.93, "Ag–F": 2.23}, "neighbours": {"Ag1": "6 F (2 at 2.31, 2 at 2.41 and 2 at 2.64 Å) [AgF₆ octahedron, uneven bonds, angles 71 to 109°]", "Ag2": "6 F (2 at 2.23, 2 at 2.38 and 2 at 2.47 Å) [AgF₆ octahedron, uneven bonds, angles 70 to 110°]", "Fe": "6 F (4 at 1.93 and 2 at 1.97 Å) [FeF₆ octahedron]", "F1": "1 Fe at 1.97 Å and 4 Ag (2 at 2.41 and 2 at 2.47 Å)", "F2": "4 Ag (2 at 2.23 and 2 at 2.64 Å, the nearest two 106° apart)", "F3": "1 Fe at 1.93 Å and 2 Ag at 2.31 and 2.38 Å"}, "shortest_distances_of_other_pairs_Å": {"Ag–Ag": 3.3, "Ag–Fe": 3.31}, "lowest_mixture_of_other_formulas": [{"formula": "Ag2FeF5", "space_group": "Immm", "share_of_atoms": 0.615, "formation_energy_eV_per_atom": -1.932, "structure_is_by_analogy": true}, {"formula": "Ag3F4", "space_group": "I-42d", "share_of_atoms": 0.269, "formation_energy_eV_per_atom": -1.253, "structure_is_by_analogy": true}, {"formula": "AgF2", "space_group": "Pbca", "share_of_atoms": 0.115, "formation_energy_eV_per_atom": -1.342, "structure_is_from": "the Materials Project"}], "energy_above_that_mixture_meV_per_atom": 81}, "notes_on_the_results": {"notes": ["Through its 6 F, each Ag shares edges with 4 Ag and 2 Fe, and corners with 6 Ag (Ag–F–Ag 156 to 169°). Through its 6 F, Fe shares edges with 8 Ag.", "The magnetic order is undecided, since the lowest states are too close to rank with confidence.", "Occupations of the d shells' natural orbitals, out of 1 for each spin, with U = 2.5 eV on Fe: Fe, majority 1.00 × 2, 0.99 × 3 and minority 0.22, 0.20, 0.09, 0.07 × 2.", "The electrons with a U may settle in several states, and this is the lowest that a search found in this cell.", "Its Fermi level lies about 0.5 eV below a gap of about 1.3 eV, with 1 hole between them for every 13 atoms.", "The crystal comes out as a metal with its U, which suits insulators: a U favours moments, and an order of charges or orbitals that would open a gap can be missed."]}, "run_times": {"relaxation_and_ground_state": ["The learned potential PET-OMat, first guess at the structure, which DFT may not use (13 atoms): 14 s on 4 vCPUs (AMD EPYC).", "r²SCAN+U single point, 5 runs (13 atoms, spin-polarised): from 8 s (24 k-points, light settings) to 17 s (48 k-points) on 4 vCPUs (AMD EPYC), summing to 64 s.", "r²SCAN+U single point, 18 runs (spin-polarised): from 7 s (13 atoms, 5×5×5 k-mesh, light settings) to 45 s (26 atoms, 240 k-points) on 16 vCPUs (AMD EPYC), summing to 5.8 min.", "r²SCAN+U search for the lowest filling of the orbitals, 2 runs (13 atoms, 16 k-points, spin-polarised, light settings): 15 to 21 s each on 4 vCPUs (AMD EPYC).", "r²SCAN+U relaxation, 2 runs (13 atoms, 192 k-points, spin-polarised): 18 s (2 steps) and 35 s (8 steps) on 16 vCPUs (AMD EPYC).", "r²SCAN+U single point (13 atoms, 5×5×5 k-mesh, light settings): 27 s on 4 vCPUs (AMD EPYC).", "r²SCAN+U single point with band energies, 2 runs (13 atoms, 480 k-points, spin-polarised): 25 s (bands at 17 k-points) and 47 s (bands at 282 k-points) on 16 vCPUs (AMD EPYC).", "Together these used 2.2 vCPU-hours."]}}